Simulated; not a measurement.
{"formula": "NaGdS2", "space_group": "R-3m", "property": "orbital make-up of the electronic states", "method": {"name": "r²SCAN, with Löwdin's projections of the states", "program": "our DFT code", "known_error": "In our tests on 61 crystals, our DFT code and VASP agreed within 0.05 eV on a centre and 1 point on a share nine times in ten, but another choice of orbitals often changes a share by 10 to 60% of itself, and typically moves a centre by 0.1 eV, or by 0.3 for an early metal's d and 0.7 for a metal's p."}, "notes": ["Our DFT code projects the states on free atoms' orbitals, made orthogonal by Löwdin's method, and our own script averages over energy, so counts and shares are approximate.", "A shell's centre is the mean energy of the middle 80% of its filled states, over all its element's atoms, and its marks are the means around their 10% and 90% points. Its count includes its share of the bonds, so a formally empty shell has one too.", "r²SCAN puts Gd's filled 4f states about 3 eV too high, and its empty ones too low.", "Energies are from the valence-band top, and states are counted down to −12 eV, or −17 for Gd 5d and S 3p. A shell may have gaps between its marks, so its centre is a mean and needn't be a level. Weight in a distant band can pull a mark far out, and the centre too.", "The shares of the highest filled and the lowest empty state are means over any states that are degenerate with them. Those within 0.3 eV can differ, since a flatter band nearby can outweigh that state.", "The rest of the states lies in shells that aren't named, such as most elements' outer s, or in no orbital, as between the atoms. Most metals' empty p shells aren't projected on, so their neighbours' counts and shares take in part of that weight.", "The d shell of Gd is wide enough to take in part of the neighbours' states, so its weight in the filled states can be too high.", "These states are calculated without spin–orbit coupling, which would split Gd 4f.", "The remaining notes are on the crystal's structure and ground state.", "The gap in r²SCAN is typically 20 to 30% too narrow, by our tests.", "r²SCAN can choose the wrong magnetic order, or give one to a crystal that really has none."], "caution": "The crystal's structure or ground state is in some doubt; see the notes after the results.", "structure": {"cell": {"a": 4.023, "c": 19.85}, "sites": [["Na", "3a", 0, 0, 0], ["Gd", "3b", 0, 0, 0.5], ["S", "6c", 0, 0, 0.2434]], "relaxed_in": "r²SCAN", "starting_structure": "a measured one from the Crystallography Open Database"}, "values": {"filled_shells": {"Gd 5d": {"electrons_per_atom": 1.8, "centre_eV": null, "lower_mark_eV": null, "upper_mark_eV": -1.0}, "Gd 4f": {"electrons_per_atom": 7.1, "centre_eV": -3.75, "lower_mark_eV": -3.8, "upper_mark_eV": -3.7}, "S 3p": {"electrons_per_atom": 4.9, "centre_eV": -1.42, "lower_mark_eV": -2.6, "upper_mark_eV": -0.5}}, "shares_within_0.3_eV_of_the_valence_band_top_percent": {"S 3p": 93, "Gd 4f": 4, "Gd 5d": 2, "the rest": 2}, "shares_within_0.3_eV_of_the_conduction_band_bottom_percent": {"Gd 5d": 67, "Gd 4f": 16, "S 3p": 8, "the rest": 10}, "shares_of_the_highest_filled_state_percent": {"S 3p": 94, "Gd 4f": 5, "the rest": 1}, "shares_of_the_lowest_empty_state_percent": {"Gd 5d": 81, "S 3p": 8, "the rest": 11}}, "ground_state": {"method": "r²SCAN", "program": "our DFT code", "energy_above_hull_meV_per_atom": 0, "magnetic_order": "antiferromagnetic"}, "notes_on_the_results": {"notes": ["Part of Gd 5d lies far down, among the s bands, which pull its lower mark down to −11.1 eV, and can pull its centre too, which comes out at −2.87 eV, so neither is given as a value.", "The remaining notes are on the crystal's structure and ground state.", "Learned potentials relaxed some other structures of this formula and put them higher, and DFT didn't calculate them, so one may still be lower."]}, "run_times": {"this_property": ["Our DFT code, r²SCAN single point with density of states (8 atoms, 96 k-points, 1,134-point k-mesh for the density of states, spin-polarised): 22 s on 16 vCPUs (AMD EPYC)."]}}